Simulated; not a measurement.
{"formula": "RbHg2I", "space_group": "Cmcm", "property": "electric field gradients and quadrupole couplings", "method": {"name": "r²SCAN+rVV10", "program": "dft", "known_error": "These runs use's own PAW data, which differ from the ground state's."}, "notes": ["The gradients are for atoms at rest. Vzz is the tensor's principal value of largest size. A coupling is the size of eQVzz/h, for the isotope's tabulated quadrupole moment Q (Stone, IAEA, INDC(NDS)-0833, 2021). A site's number counts its element's sites in the structure's order.", "Spin–orbit coupling is left out, which can move the gradients at and beside Hg and I. In our tests it moved some heavy elements' by next to nothing, and Bi's in Bi₂Se₃ by over half.", "The remaining notes are on the crystal's structure and ground state.", "The gap in r²SCAN+rVV10 is typically 20 to 30% too narrow, by our tests.", "With spin–orbit coupling a gap in r²SCAN+rVV10 is usually too narrow, so it needn't be nearer the real one than the gap without."], "caution": "The crystal's structure or ground state is in some doubt; see the notes after the results.", "structure": {"cell": {"a": 5.048, "b": 23.417, "c": 5.051}, "sites": [["Rb", "4c", 0, 0.1706, 0.25], ["Hg", "4c", 0, 0.5447, 0.25], ["Hg", "4c", 0, 0.9544, 0.25], ["I", "4c", 0, 0.3258, 0.25]], "relaxed_in": "r²SCAN+rVV10", "starting_structure": "a calculated one from the Alexandria database"}, "values": {"sites": {"Rb": {"Vzz_1e21_V_per_m2": 2.93, "asymmetry": 0.0, "isotope": "87Rb", "quadrupole_coupling_size_MHz": 9.46, "highest_NQR_line_MHz": 4.73}, "Hg1": {"Vzz_1e21_V_per_m2": -2.29, "asymmetry": 0.51, "Vzz_axis": "along c", "isotope": "201Hg", "quadrupole_coupling_size_MHz": 21.5, "highest_NQR_line_MHz": 11.2}, "Hg2": {"Vzz_1e21_V_per_m2": -2.33, "asymmetry": 0.67, "Vzz_axis": "along a", "isotope": "201Hg", "quadrupole_coupling_size_MHz": 21.8, "highest_NQR_line_MHz": 11.7}, "I": {"Vzz_1e21_V_per_m2": 0.58, "asymmetry": 0.57, "isotope": "127I", "quadrupole_coupling_size_MHz": 9.63, "highest_NQR_line_MHz": 2.74}}}, "ground_state": {"method": "r²SCAN+rVV10", "program": "dft", "energy_above_hull_meV_per_atom": 90, "magnetic_order": "none"}, "notes_on_the_results": {"notes": ["We haven't compared a gradient at Hg1 and Hg2 with measurement, so the known error doesn't cover it.", "The remaining notes are on the crystal's structure and ground state.", "The crystal's relaxation began in space group P2_1/m with 8 atoms in the primitive cell, and ended within 0.03 Å of the higher symmetry of space group Cmcm.", "The crystal's strongest bonds, judged by their lengths, formed layers before its relaxation, and now form a three-dimensional network."]}, "run_times": {"this_property": ["r²SCAN+rVV10 single point with electric field gradients (8 atoms, 140 k-points): 43 s on 4 vCPUs (Intel Xeon)."]}}